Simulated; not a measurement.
{"formula": "TiNi6Zn5", "space_group": "P2/m", "property": "Bader charges", "method": {"name": "r²SCAN, with Bader's analysis of the density", "program": "our DFT code", "known_error": "In our tests on over 100 crystals, our DFT code's and VASP's mean charges of an element differed by 0.01 e in the median, and by about 0.3 e at most, in perchlorates, where our DFT code's match a calculation with all the electrons."}, "notes": ["Sites are numbered by element in the order of the structure's list, and are given only where an element's atoms differ by 0.05 e or more.", "A Bader charge is not an oxidation state: in a salt it's usually smaller, and in an alloy it also counts how the atoms share the space.", "Our own script averages the atoms' charges, and gives any maximum of the density on a bond between two like atoms of a non-metal or metalloid to those atoms.", "Electrons between the atoms, as in an electride, count as an atom's unless the density has a maximum there."], "values": {"mean_charges_e": {"Ti": 1.39, "Ni": -0.38, "Zn": 0.18}, "charges_of_unlike_sites_e": {"Ni1": -0.46, "Ni2": -0.34, "Zn1": 0.07, "Zn2": 0.17, "Zn3": 0.23}, "mean_basin_volumes_Å3": {"Ti": 9.2, "Ni": 12.6, "Zn": 11.4}}, "structure": {"cell": {"a": 4.237, "b": 5.377, "c": 6.281, "beta": 97.91}, "sites": [["Ti", "1a", 0, 0, 0], ["Ni", "2j", 0.5, 0.2521, 0], ["Ni", "4o", 0.1531, 0.2522, 0.3334], ["Zn", "1b", 0, 0.5, 0], ["Zn", "2m", 0.3492, 0, 0.6655], ["Zn", "2n", 0.3448, 0.5, 0.6693]], "relaxed_in": "r²SCAN", "starting_structure": "a calculated one from the Alexandria database"}, "ground_state": {"method": "r²SCAN", "program": "our DFT code", "energy_above_hull_meV_per_atom": 10, "magnetic_order": "none"}, "run_times": {"this_property": ["Our DFT code, r²SCAN single point with Bader charges (12 atoms, 600 k-points): 29 s on 16 vCPUs (AMD EPYC)."]}}